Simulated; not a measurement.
{"formula": "ZrAlSb2", "space_group": "Amm2", "property": "plasma frequency and Fermi velocity", "method": {"name": "r²SCAN", "program": "The DFT code and BoltzTraP2 26.3.1", "known_error": "In our tests on 28 metals, its plasma frequencies missed the measured ones by 13% in the median and were mostly too high, most of all in the magnets Fe and FeSn, at 1.7 and 2.6 times the measured."}, "notes": ["BoltzTraP2 interpolated the bands from 369 irreducible k-points. The sums over the Fermi surface are at 300 K, without spin–orbit coupling. The plasma frequency is Drude's, unscreened. All electrons are taken to have one mean free path λ, which isn't calculated. Correlations that make electrons heavier are left out."], "values": {"plasma_frequency_eV": 4.24, "rms_fermi_velocity_1e5_m_per_s": 7.66, "resistivity_times_mean_free_path_1e-16_ohm_m2": 23.3, "lowest_plasma_frequency_eV": 1.74, "highest_plasma_frequency_eV": 5.31, "resistivity_times_mean_free_path_along_best_axis_1e-16_ohm_m2": 16.1, "resistivity_times_mean_free_path_along_worst_axis_1e-16_ohm_m2": 98.9}, "structure": {"cell": {"a": 4.135, "b": 3.952, "c": 11.255}, "sites": [["Zr", "2a", 0, 0, 0], ["Al", "2b", 0.5, 0, 0.1854], ["Sb", "2a", 0, 0, 0.7088], ["Sb", "2b", 0.5, 0, 0.4231]], "relaxed_in": "r²SCAN", "starting_structure": "a calculated one from the Alexandria database"}, "ground_state": {"method": "r²SCAN", "program": "dft", "energy_above_hull_meV_per_atom": 62, "magnetic_order": "none"}, "notes_on_the_results": {"notes": ["The plasma frequency is 5.31 eV along b, 4.76 along a and 1.74 along c, with a root mean square of 4.24. On their own k-mesh, these sums have 0.27 states per eV and atom at the Fermi level.", "The resistivity times λ is 16.1 × 10⁻¹⁶ Ω m² along b, 17.8 along a and 98.9 along c, with a harmonic mean of 23.3."]}, "run_times": {"this_property": ["r²SCAN single point with band energies, 3 runs (4 atoms, 480 k-points): from 10 s (bands at 149 k-points) to 20 s (bands at 320 k-points) on 4 vCPUs (AMD EPYC), summing to 43 s.", "BoltzTraP2, band interpolation and Boltzmann transport, 2 runs (4 atoms): 6 s (2 bands, 149 irreducible k-points) and 6 s (3 bands, 369 irreducible k-points) on 4 vCPUs (Intel Xeon).", "Together these used 3.7 vCPU-minutes."]}}